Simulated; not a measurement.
{"formula": "Cu2SbAs", "space_group": "Amm2", "property": "electric field gradients and quadrupole couplings", "method": {"name": "r²SCAN", "program": "dft", "known_error": "In our tests on 74 crystals, 83 quadrupole couplings of various elements lay typically 10% from the measured ones, and within 25% four times in five, though small ones can be far off."}, "notes": ["The gradients are for atoms at rest. Vzz is the tensor's principal value of largest size. A coupling is the size of eQVzz/h, for the isotope's tabulated quadrupole moment Q (Stone, IAEA, INDC(NDS)-0833, 2021). A site's number counts its element's sites in the structure's order.", "Spin–orbit coupling is left out, which can move the gradients at and beside Sb. In our tests it moved some heavy elements' by next to nothing, and Bi's in Bi₂Se₃ by over half."], "caution": "Some of these results are doubtful; see the notes after them.", "structure": {"cell": {"a": 4.394, "b": 4.498, "c": 7.779}, "sites": [["Cu", "2a", 0, 0, 0], ["Cu", "2b", 0.5, 0, 0.1545], ["Sb", "2a", 0, 0, 0.3365], ["As", "2b", 0.5, 0, 0.8362]], "relaxed_in": "r²SCAN", "starting_structure": "a calculated one from the Alexandria database"}, "values": {"sites": {"Cu1": {"Vzz_1e21_V_per_m2": -2.04, "asymmetry": 0.27, "Vzz_axis": "along c (towards a neighbouring Sb)", "isotope": "63Cu", "quadrupole_coupling_size_MHz": 10.8, "highest_NQR_line_MHz": 5.48}, "Cu2": {"Vzz_1e21_V_per_m2": -1.74, "asymmetry": 0.41, "Vzz_axis": "along c (towards a neighbouring As)", "isotope": "63Cu", "quadrupole_coupling_size_MHz": 9.23, "highest_NQR_line_MHz": 4.75}, "Sb": {"Vzz_1e21_V_per_m2": -27.0, "asymmetry": 0.22, "isotope": "121Sb", "quadrupole_coupling_size_MHz": 354, "highest_NQR_line_MHz": 105}, "As": {"Vzz_1e21_V_per_m2": -16.4, "asymmetry": 0.07, "isotope": "75As", "quadrupole_coupling_size_MHz": 124, "highest_NQR_line_MHz": 61.8}}}, "ground_state": {"method": "r²SCAN", "program": "dft", "energy_above_hull_meV_per_atom": 95, "magnetic_order": "none"}, "notes_on_the_results": {"notes": ["By Löwdin's projections, Cu1's d orbitals hold 9.71 electrons, and dxy + dx²−y² − (dxz + dyz)/2 − dz² is −0.03, with z along the axis of Vzz; Cu2's d orbitals hold 9.73 electrons, and dxy + dx²−y² − (dxz + dyz)/2 − dz² is +0.01, with z along the axis of Vzz. These counts move charge from anions to cations, so they compare only between sites with like neighbours, and to about 0.03 electron. A positive imbalance makes Vzz more positive, but uneven p orbitals, which aren't counted, often outweigh it.", "At Sb and As, a coarser mesh of k-points may change the gradient by up to a quarter, or by 0.04 × 10²¹ V/m² where it is small."]}, "run_times": {"this_property": ["r²SCAN single point with electric field gradients, 2 runs (4 atoms): 21 s (5,184 k-points) and 42 s (12,750 k-points) on 16 vCPUs (AMD EPYC).", "r²SCAN single point (4 atoms, 2,640 k-points): 60 s on 4 vCPUs (AMD EPYC).", "Together these used 21 vCPU-minutes."]}}